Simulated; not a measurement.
{"formula": "FrTaN2", "space_group": "I-42d", "property": "spin–orbit splittings at the band edges", "method": {"name": "r²SCAN with spin–orbit coupling", "program": "dft", "known_error": "In our tests on 11 semiconductors with no atom heavier than tellurium, r²SCAN's split-off energies were typically 5% under the measured ones (in Carrier and Wei, arXiv:cond-mat/0403409), while its gaps are usually too narrow, and its spin splittings have had only one test against measurement (Sakano et al., arXiv:1205.3005)."}, "notes": ["The bands, and so the gap, were made self-consistent with spin–orbit coupling, with no atom moved.", "Coordinates of k are in the reciprocal axes of the conventional cell.", "The remaining notes are on the crystal's structure and ground state.", "Nearly all the compounds of Fr from which the hull is built are copies of like elements' compounds, so a missing competing phase is likelier than usual.", "The gap in r²SCAN is typically 20 to 30% too narrow, by our tests."], "structure": {"cell": {"a": 6.298, "c": 8.91}, "sites": [["Fr", "4a", 0, 0, 0], ["Ta", "4b", 0, 0, 0.5], ["N", "8d", 0.4877, 0.25, 0.125]], "relaxed_in": "r²SCAN", "starting_structure": "a guess, made by putting other elements into another crystal's structure, with its cell estimated from like compounds, by learned potentials and a fit to DFT's volumes"}, "values": {"r²SCAN_gap_without_the_coupling_eV": 2.51, "r²SCAN_gap_with_the_coupling_eV": 2.43, "valence_top_at": "near k = (0.49, 0, 0.49)", "conduction_bottom_at": "near k = (0.01, 0, 0.05)", "valence_spin_splitting_meV": 0, "valence_spin_splitting_coefficient_α_eV_Å": "under 0.05", "conduction_spin_splitting_meV": 1}, "ground_state": {"method": "r²SCAN", "program": "dft", "energy_above_hull_meV_per_atom": 0, "magnetic_order": "none"}, "notes_on_the_results": {"notes": ["Without the coupling, neither edge is a threefold level that lies clear of the other bands, so no split-off energy is given.", "Spins at the valence edge: the band's two branches lie within 1 meV of each other. Near the zone-boundary point k = (0.5, 0, 0.5) they have no splitting that is linear in k, or one with a coefficient under 0.05 eV Å. The fit gives about 0.028, which is too small to be resolved here.", "Spins at the conduction edge: the band's two branches lie within 1 meV of each other. The edge lies 0.033 Å⁻¹ from Γ, where time reversal makes them meet, and 6.5 meV lower than the band there. That is more than the splitting, so the edge has been moved by something else, and no linear coefficient describes it. Close to Γ the band's branches part by 2αk, with α of 0.11 eV Å across [0 0 1] and next to nothing along it, which doesn't count as the edge's."]}, "run_times": {"this_property": ["r²SCAN+SOC single point with band energies (8 atoms, 75 k-points, with a search for the band edges over many further k-points): 72 s on 16 vCPUs (Intel Xeon)."]}}